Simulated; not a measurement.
{"formula": "FeAsS", "space_group": "Pmn2_1", "property": "plasma frequency and Fermi velocity", "method": {"name": "r²SCAN", "program": "The DFT code and BoltzTraP2 26.3.1", "known_error": "In our tests on 28 metals, its plasma frequencies missed the measured ones by 13% in the median and were mostly too high, most of all in the magnets Fe and FeSn, at 1.7 and 2.6 times the measured."}, "notes": ["BoltzTraP2 interpolated the bands from 1628 irreducible k-points. The sums over the Fermi surface are at 300 K, without spin–orbit coupling. The plasma frequency is Drude's, unscreened. All electrons are taken to have one mean free path λ, which isn't calculated. Correlations that make electrons heavier are left out.", "These are the figures of the magnetic order that is given, and can change much with that order.", "The remaining notes are on the crystal's structure and ground state.", "r²SCAN can give a metal moments that are too large, or that the real one lacks, and can choose the wrong order."], "caution": "Some of these results are doubtful; see the notes after them.", "structure": {"cell": {"a": 3.235, "b": 5.696, "c": 4.794}, "sites": [["Fe", "2a", 0, 0.2365, 0], ["As", "2a", 0, 0.6174, 0.1851], ["S", "2a", 0, 0.8789, 0.807]], "relaxed_in": "r²SCAN", "starting_structure": "a calculated one from the Open Quantum Materials Database"}, "values": {"plasma_frequency_eV": 0.96, "rms_fermi_velocity_1e5_m_per_s": 2.55, "resistivity_times_mean_free_path_1e-16_ohm_m2": 151, "lowest_plasma_frequency_eV": 0.67, "highest_plasma_frequency_eV": 1.22, "resistivity_times_mean_free_path_along_best_axis_1e-16_ohm_m2": 120, "resistivity_times_mean_free_path_along_worst_axis_1e-16_ohm_m2": 204}, "ground_state": {"method": "r²SCAN", "program": "dft", "energy_above_hull_meV_per_atom": 15, "magnetic_order": "antiferromagnetic"}, "notes_on_the_results": {"notes": ["The plasma frequency is 1.22 eV along c, 0.91 along a and 0.67 along b, with a root mean square of 0.96. On their own k-mesh, these sums have 0.080 states per eV and atom at the Fermi level.", "The resistivity times λ is 120 × 10⁻¹⁶ Ω m² along c, 151 along a and 204 along b, with a harmonic mean of 151.", "In this method it has few carriers, whose number rests on a slight overlap of the bands, so these figures are only rough.", "The remaining notes are on the crystal's structure and ground state.", "Another structure of this formula, a measured one (COD 9016639) in space group P2_1/c, lies 10 meV per atom below the crystal."]}, "run_times": {"this_property": ["r²SCAN single point with band energies, 6 runs (6 atoms, 1,008 k-points, spin-polarised): from 40 s (bands at 320 k-points) to 67 s (bands at 237 k-points) on 16 vCPUs (Intel Xeon), summing to 5.5 min.", "BoltzTraP2, band interpolation and Boltzmann transport, 3 runs (6 atoms, 4 bands): from 3 s (237 irreducible k-points) to 12 s (1,628 irreducible k-points) on 4 vCPUs (Intel Xeon), summing to 21 s.", "Together these used 90 vCPU-minutes."]}}